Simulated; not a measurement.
{"formula": "BeAl2O4", "space_group": "Pnma", "property": "quasiparticle band gap", "method": {"name": "G₀W₀ from r²SCAN, without phonons or spin–orbit coupling", "program": "our DFT code", "known_error": "In our tests on 11 crystals to which it gave over 7 eV, G₀W₀ from r²SCAN missed the measured band gap by 0.45 eV on average and by up to 0.9, and was too wide in all five oxides and too narrow in three of four fluorides."}, "notes": ["Excitons absorb light below this gap: by some tens of meV in a covalent semiconductor, by up to several tenths of an eV in an oxide, and by 1 to 4 eV where molecular ions or separate groups, such as NO₂⁻ or VO₄³⁻, hold them.", "Our DFT code gives the quasiparticle levels, and our own scripts extrapolate them in plane waves and k-points and interpolate them onto a denser mesh of k-points."], "structure": {"cell": {"a": 9.403, "b": 5.473, "c": 4.422}, "sites": [["Be", "4c", 0.0925, 0.25, 0.4328], ["Al", "4a", 0, 0, 0], ["Al", "4c", 0.2726, 0.25, 0.9948], ["O", "4c", 0.0903, 0.25, 0.7868], ["O", "4c", 0.4333, 0.25, 0.2411], ["O", "8d", 0.1632, 0.0157, 0.2568]], "relaxed_in": "r²SCAN", "starting_structure": "a measured one from the Crystallography Open Database"}, "values": {"band_gap_eV": 9.98, "gap_type": "direct", "valence_top_at": "Γ", "conduction_bottom_at": "Γ", "least_direct_gap_eV": 9.98, "numerical_error_eV": 0.09, "quasiparticle_weight_at_valence_top": 0.83, "quasiparticle_weight_at_conduction_bottom": 0.87, "gap_between_the_same_states_in_r²SCAN_eV": 7.35, "gap_between_the_same_states_with_bare_exchange_eV": 17.4}, "measured": ["Measured: band gap 9.0 eV (chrysoberyl, single crystal).", "Measured: band gap 9.0 eV (approximate value).", "Measured: band gap 9.0 eV (single crystal, 300 K, estimate from VUV reflection and luminescence excitation spectra)."], "ground_state": {"method": "r²SCAN", "program": "our DFT code", "energy_above_hull_meV_per_atom": 0, "band_gap_eV": 7.35, "magnetic_order": "none"}, "notes_on_the_results": {"notes": ["On 32 k-points, with the screening and the empty bands cut off at 100 eV, G₀W₀'s gap is an unconverged 9.44 eV. Extrapolating the mesh, from 16 and 32 points, changes that by 0.00 eV. Extrapolating the basis, by runs with harder PAW files and cutoffs of up to 260 eV on a coarser mesh, and by a remainder that is fitted to higher cutoffs in small cells, changes it by +0.54 eV. The numerical error is about ±0.09 eV, mostly from the basis.", "Leaving out phonons usually makes so wide a gap wider than the real one, but G₀W₀ itself can fall short here, and the two errors then partly cancel: against measured gaps with the phonons' narrowing removed, G₀W₀ from r²SCAN was 0.3 eV too narrow in MgO and 0.9 in LiF.", "The remaining notes are on the crystal's structure and ground state.", "An estimate puts this formula's other structure higher. It rests on a stored DFT result in ABINIT's r²SCAN, shifted by a fit to the scale of our DFT code's r²SCAN. Only the shift depends on a structure that a learned potential relaxed."]}, "run_times": {"this_property": ["Our DFT code, G₀W₀@r²SCAN quasiparticle energies with their ground state, 4 runs (28 atoms): from 17 s (4 k-points, 581 bands, 100 eV screening cutoff) to 87 s (4 k-points, 1,195 bands, 165 eV screening cutoff) on 4 vCPUs (Intel Xeon), summing to 3.6 min.", "Our DFT code, G₀W₀@r²SCAN quasiparticle energies with their ground state, 2 runs (28 atoms): 15 s (32 k-points, 581 bands, 100 eV screening cutoff) and 56 s (4 k-points, 2,267 bands, 260 eV screening cutoff) on 16 vCPUs.", "Our DFT code, r²SCAN single point with band energies (28 atoms, 48 k-points, bands at 8 k-points): 12 s on 4 vCPUs (Intel Xeon).", "Together these used 34 vCPU-minutes."]}}